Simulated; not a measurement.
{"formula": "BaZrO3", "space_group": "Pm-3m", "property": "the elastic constants, and the bulk, shear and Young's moduli", "method": {"name": "small strains, starting from the crystal as relaxed in BLYP", "program": "our DFT code", "run_in": "BLYP", "as_run": ["Our DFT code strained the relaxed crystal, in BLYP."], "in_general": "The cell is strained slightly along each independent direction, its atoms are relaxed, and the elastic constants are read from the stresses, in the ground state's own method and magnetic order. The moduli are Hill's means for a dense polycrystal at 0 K. They say how a perfect crystal gives at first, and nothing of when it yields or breaks. Our DFT code, VASP or ABINIT gives the forces and stresses, and our own scripts fit the constants to them. Outside our DFT code they also relax the atoms, and they correct VASP's stress for its cutoff."}, "notes": ["Our DFT code strained the relaxed crystal, in BLYP."], "values": {"bulk_modulus_in_GPa": 141, "shear_modulus_in_GPa": 88, "Young's_modulus_in_GPa": 218}, "structure": {"cell": {"a": 4.27}, "sites": [["Ba", "1a", 0, 0, 0], ["Zr", "1b", 0.5, 0.5, 0.5], ["O", "3c", 0, 0.5, 0.5]], "relaxed_in": "BLYP", "starting_structure": "a measured one from the Crystallography Open Database"}, "notes_on_the_results": {"notes": ["Elastic constants in GPa (atoms relaxed under strains of about 1%): C₁₁ = 269, C₁₂ = 77.4, C₄₄ = 82.6.", "A polycrystal, by Hill's mean: bulk modulus 141 GPa, shear modulus 87.7 GPa, Young's modulus 218 GPa, Poisson's ratio 0.24."]}, "run_times": {"this_calculation": ["Our DFT code, BLYP relaxation in a fixed cell for the elastic constants, 2 runs (5 atoms, 256 k-points, 1 step): 3 to 9 s each on 4 vCPUs (Intel Xeon)."]}}